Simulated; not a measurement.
{"series": "Capture at the levels of Mn_Si in silicon", "what_changes": "the charge", "about": "These values are gathered from the members' own records, and the series may have further members that aren't given here. A pair of members is compared in the methods that have both. The methods disagree on it if two put it in opposite orders, each by more than any stated margin, and it's otherwise too close to tell if one is within that margin. Signs are counted likewise. A percentage is null where the mean size is within the margin. Agreement between methods doesn't show that they're right.", "quantities": [{"quantity": "the level above the valence band, in eV", "methods_and_checks": ["DFT, in supercells of 120 to 224 sites, with the screened hybrid HSE06, r²SCAN with 1/ε∞ of exact exchange (DD-r²SCAN), the middle-range hybrid HISS and plain r²SCAN. Each has its own band edges and its own curves, along the line between the two charges' minima. A small v is a vacancy. HSE06's levels passed their lab check, missing 55 measured ones, mostly in Si, Ge and GaN, by 0.13 eV on average (10% of the gap), while HISS's and r²SCAN's failed it. HSE06's differences within a host missed by 0.14 eV, nearly their own mean size, its only three in oxides were about 0.4 eV too shallow, and no gate oxide or silicon nitride was checked."], "members": [{"member": "(+1/0)", "note": "Its own record has further notes.", "HSE06": 0.27, "DD-r²SCAN": 0.27, "HISS": 0.41, "r²SCAN": 0.14}, {"member": "(0/-1)", "note": "Its own record has further notes.", "HSE06": 0.62, "DD-r²SCAN": 0.64, "HISS": 0.76, "r²SCAN": 0.52}, {"member": "(-1/-2)", "note": "It's outside the gap in r²SCAN.", "HSE06": 0.99, "DD-r²SCAN": 1.03, "HISS": 1.15, "r²SCAN": 0.9}], "agreement": {"margin": 0.03, "all methods": {"on_each_member's_sign": {"agree": 3, "disagree": 0}, "on_each_pair's_order": {"agree": 3, "disagree": 0}}, "DD-r²SCAN against HSE06": {"on_each_member's_sign": {"agree": 3, "disagree": 0}, "on_each_pair's_order": {"agree": 3, "disagree": 0}, "mean_difference": 0.02, "mean_absolute_difference_as_percent_of_the_mean_size": 3.2, "mean_absolute_difference_in_changes_between_members_as_percent_of_their_mean_size": 5.6}, "HISS against HSE06": {"on_each_member's_sign": {"agree": 3, "disagree": 0}, "on_each_pair's_order": {"agree": 3, "disagree": 0}, "mean_difference": 0.147, "mean_absolute_difference_as_percent_of_the_mean_size": 23.4, "mean_absolute_difference_in_changes_between_members_as_percent_of_their_mean_size": 2.8}, "r²SCAN against HSE06": {"on_each_member's_sign": {"agree": 3, "disagree": 0}, "on_each_pair's_order": {"agree": 3, "disagree": 0}, "mean_difference": -0.107, "mean_absolute_difference_as_percent_of_the_mean_size": 17.0, "mean_absolute_difference_in_changes_between_members_as_percent_of_their_mean_size": 5.6}}}, {"quantity": "the mean of the two charges' relaxation energies, in eV", "methods_and_checks": ["DFT, in supercells of 120 to 224 sites, with the screened hybrid HSE06, r²SCAN with 1/ε∞ of exact exchange (DD-r²SCAN), the middle-range hybrid HISS and plain r²SCAN. Each has its own band edges and its own curves, along the line between the two charges' minima. A small v is a vacancy. These missed their lab check: 20 in HSE06, mostly in GaN, were too large by 0.17 eV on average (53% of their mean), as an offset and not a factor, though changes within a host were good to 28%."], "members": [{"member": "(+1/0)", "note": "Its own record has further notes.", "HSE06": 0.11, "DD-r²SCAN": 0.1, "HISS": 0.13, "r²SCAN": 0.06}, {"member": "(0/-1)", "note": "Its own record has further notes.", "HSE06": 0.1, "DD-r²SCAN": 0.1, "HISS": 0.12, "r²SCAN": 0.07}, {"member": "(-1/-2)", "HSE06": 0.1, "DD-r²SCAN": 0.1, "HISS": 0.11, "r²SCAN": 0.09}], "agreement": {"margin": 0.03, "all methods": {"on_each_member's_sign": {"agree": 3, "disagree": 0}, "on_each_pair's_order": {"agree": 0, "disagree": 0, "too_close_to_tell": 3}}, "DD-r²SCAN against HSE06": {"on_each_member's_sign": {"agree": 3, "disagree": 0}, "on_each_pair's_order": {"agree": 0, "disagree": 0, "too_close_to_tell": 3}, "mean_difference": -0.00333, "mean_absolute_difference_as_percent_of_the_mean_size": 3.2, "mean_absolute_difference_in_changes_between_members_as_percent_of_their_mean_size": null}, "HISS against HSE06": {"on_each_member's_sign": {"agree": 3, "disagree": 0}, "on_each_pair's_order": {"agree": 0, "disagree": 0, "too_close_to_tell": 3}, "mean_difference": 0.0167, "mean_absolute_difference_as_percent_of_the_mean_size": 16.1, "mean_absolute_difference_in_changes_between_members_as_percent_of_their_mean_size": null}, "r²SCAN against HSE06": {"on_each_member's_sign": {"agree": 3, "disagree": 0}, "on_each_pair's_order": {"agree": 0, "disagree": 0, "too_close_to_tell": 3}, "mean_difference": -0.03, "mean_absolute_difference_as_percent_of_the_mean_size": 29.0, "mean_absolute_difference_in_changes_between_members_as_percent_of_their_mean_size": null}}}, {"quantity": "the classical barrier to capturing an electron, in eV, where the level is in the gap and the curves give one under 2.5", "methods_and_checks": ["DFT, in supercells of 120 to 224 sites, with the screened hybrid HSE06, r²SCAN with 1/ε∞ of exact exchange (DD-r²SCAN), the middle-range hybrid HISS and plain r²SCAN. Each has its own band edges and its own curves, along the line between the two charges' minima. A small v is a vacancy. These missed their lab check: half of 16 in HSE06 were 0.12 to 2.3 eV where the measured activation energy is under 0.09, so a high one doesn't show that the real capture is slow."], "members": [{"member": "(+1/0)", "note": "Its own record has further notes. HSE06's, DD-r²SCAN's and HISS's rest on an extended curve."}, {"member": "(0/-1)", "note": "Its own record has further notes. HSE06's, DD-r²SCAN's, HISS's and r²SCAN's rest on an extended curve."}, {"member": "(-1/-2)", "HSE06": 0.01, "DD-r²SCAN": 0.0, "HISS": 0.06}]}, {"quantity": "the classical barrier to capturing a hole, in eV, where the level is in the gap and the curves give one under 2.5", "methods_and_checks": ["DFT, in supercells of 120 to 224 sites, with the screened hybrid HSE06, r²SCAN with 1/ε∞ of exact exchange (DD-r²SCAN), the middle-range hybrid HISS and plain r²SCAN. Each has its own band edges and its own curves, along the line between the two charges' minima. A small v is a vacancy. These missed their lab check: half of 16 in HSE06 were 0.12 to 2.3 eV where the measured activation energy is under 0.09, so a high one doesn't show that the real capture is slow."], "members": [{"member": "(+1/0)", "note": "Its own record has further notes. HSE06's, DD-r²SCAN's, HISS's and r²SCAN's rest on an extended curve.", "HSE06": 0.06, "DD-r²SCAN": 0.07, "r²SCAN": 0.01}, {"member": "(0/-1)", "note": "Its own record has further notes. HSE06's, DD-r²SCAN's and HISS's rest on an extended curve."}, {"member": "(-1/-2)", "note": "HSE06's and DD-r²SCAN's rest on an extended curve."}]}]}